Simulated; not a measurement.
{"formula": "LiSr2ReN4", "space_group": "P2_1/m", "property": "infrared spectrum", "method": {"name": "r²SCAN, from the harmonic vibrations at Γ and the Born charges", "program": "dft", "known_error": "In our tests of r²SCAN on 200 measured infrared and Raman lines of 41 crystals, half of the frequencies were within 1.6% and nine in ten within 7%, soft ones worst, but no intensity was compared with a measurement."}, "notes": ["By symmetry, the optical modes are 15Ag + 9Bg, seen in Raman spectra alone; and 8Au + 13Bu, seen in infrared spectra alone.", "Only a few kinds of bond are examined in naming a mode's motion, so it may also stretch others.", "The lines are at their harmonic, transverse frequencies. Stability away from Γ wasn't calculated. Intensities are areas, averaged over directions and for a mole of the formula as it's written. A relative one has the largest as 100, and is null where symmetry forbids the line. Brackets give the direction of the field that is absorbed. Only the main shares of the kinetic energy are given.", "The values leave out spin–orbit coupling.", "The remaining notes are on the crystal's structure and ground state.", "The gap in r²SCAN is typically 20 to 30% too narrow, by our tests."], "caution": "Some of these results are doubtful; see the notes after them.", "values": {"infrared_active_lines": 21, "strongest_line_cm-1": 758, "its_intensity_km_per_mol": 1435, "total_intensity_km_per_mol": 6404, "highest_polar_longitudinal_frequency_cm-1": 980, "lines": [{"frequency_cm-1": 72, "symmetry": "Au (∥ b)", "relative_intensity": 0, "raman_active": false, "kinetic_energy": "Sr 87%"}, {"frequency_cm-1": 86, "symmetry": "Bg", "relative_intensity": null, "raman_active": true, "kinetic_energy": "Sr 73%, Re 17%"}, {"frequency_cm-1": 91, "symmetry": "Bg", "relative_intensity": null, "raman_active": true, "kinetic_energy": "Sr 85%"}, {"frequency_cm-1": 101, "symmetry": "Ag", "relative_intensity": null, "raman_active": true, "kinetic_energy": "Sr 95%"}, {"frequency_cm-1": 106, "symmetry": "Ag", "relative_intensity": null, "raman_active": true, "kinetic_energy": "Sr 51%, Re 43%"}, {"frequency_cm-1": 109, "symmetry": "Au (∥ b)", "relative_intensity": 13, "raman_active": false, "kinetic_energy": "Sr 45%, N 36%, Re 18%"}, {"frequency_cm-1": 112, "symmetry": "Bu (⊥ b)", "relative_intensity": 4, "raman_active": false, "kinetic_energy": "Sr 87%"}, {"frequency_cm-1": 112, "symmetry": "Ag", "relative_intensity": null, "raman_active": true, "kinetic_energy": "Sr 52%, Re 38%"}, {"frequency_cm-1": 135, "symmetry": "Bg", "relative_intensity": null, "raman_active": true, "kinetic_energy": "Re 56%, Sr 25%, N 19%", "motion": "shifts ReN₄ groups"}, {"frequency_cm-1": 139, "symmetry": "Ag", "relative_intensity": null, "raman_active": true, "kinetic_energy": "Re 56%, Sr 33%", "motion": "shifts ReN₄ groups"}, {"frequency_cm-1": 148, "symmetry": "Bu (⊥ b)", "relative_intensity": 16, "raman_active": false, "kinetic_energy": "Sr 61%, Re 33%"}, {"frequency_cm-1": 175, "symmetry": "Ag", "relative_intensity": null, "raman_active": true, "kinetic_energy": "Sr 88%"}, {"frequency_cm-1": 188, "symmetry": "Bu (⊥ b)", "relative_intensity": 4, "raman_active": false, "kinetic_energy": "Sr 95%"}, {"frequency_cm-1": 195, "symmetry": "Ag", "relative_intensity": null, "raman_active": true, "kinetic_energy": "Sr 67%, Re 24%"}, {"frequency_cm-1": 196, "symmetry": "Bu (⊥ b)", "relative_intensity": 11, "raman_active": false, "kinetic_energy": "Sr 67%, Re 26%"}, {"frequency_cm-1": 199, "symmetry": "Au (∥ b)", "relative_intensity": 6, "raman_active": false, "kinetic_energy": "N 79%", "motion": "turns ReN₄ groups"}, {"frequency_cm-1": 222, "symmetry": "Au (∥ b)", "relative_intensity": 0, "raman_active": false, "kinetic_energy": "N 86%", "motion": "turns ReN₄ groups"}, {"frequency_cm-1": 227, "symmetry": "Bg", "relative_intensity": null, "raman_active": true, "kinetic_energy": "N 90%", "motion": "turns ReN₄ groups"}, {"frequency_cm-1": 231, "symmetry": "Bu (⊥ b)", "relative_intensity": 9, "raman_active": false, "kinetic_energy": "N 53%, Li 41%"}, {"frequency_cm-1": 246, "symmetry": "Bg", "relative_intensity": null, "raman_active": true, "kinetic_energy": "N 92%", "motion": "turns ReN₄ groups"}, {"frequency_cm-1": 262, "symmetry": "Ag", "relative_intensity": null, "raman_active": true, "kinetic_energy": "Li 62%, N 31%"}, {"frequency_cm-1": 267, "symmetry": "Ag", "relative_intensity": null, "raman_active": true, "kinetic_energy": "N 65%, Li 30%", "motion": "turns ReN₄ groups"}, {"frequency_cm-1": 294, "symmetry": "Bu (⊥ b)", "relative_intensity": 18, "raman_active": false, "kinetic_energy": "Li 53%, N 45%"}, {"frequency_cm-1": 346, "symmetry": "Au (∥ b)", "relative_intensity": 14, "raman_active": false, "kinetic_energy": "N 82%, Re 17%", "motion": "bends ReN₄ groups"}, {"frequency_cm-1": 370, "symmetry": "Bg", "relative_intensity": null, "raman_active": true, "kinetic_energy": "N 83%", "motion": "bends ReN₄ groups"}, {"frequency_cm-1": 372, "symmetry": "Au (∥ b)", "relative_intensity": 1, "raman_active": false, "kinetic_energy": "N 99%", "motion": "bends ReN₄ groups"}, {"frequency_cm-1": 388, "symmetry": "Bu (⊥ b)", "relative_intensity": 13, "raman_active": false, "kinetic_energy": "N 89%", "motion": "bends ReN₄ groups"}, {"frequency_cm-1": 407, "symmetry": "Ag", "relative_intensity": null, "raman_active": true, "kinetic_energy": "N 93%", "motion": "bends ReN₄ groups"}, {"frequency_cm-1": 409, "symmetry": "Bu (⊥ b)", "relative_intensity": 26, "raman_active": false, "kinetic_energy": "N 88%", "motion": "bends ReN₄ groups"}, {"frequency_cm-1": 410, "symmetry": "Bg", "relative_intensity": null, "raman_active": true, "kinetic_energy": "N 98%", "motion": "bends ReN₄ groups"}, {"frequency_cm-1": 434, "symmetry": "Ag", "relative_intensity": null, "raman_active": true, "kinetic_energy": "N 55%, Li 37%", "motion": "bends ReN₄ groups"}, {"frequency_cm-1": 449, "symmetry": "Bu (⊥ b)", "relative_intensity": 6, "raman_active": false, "kinetic_energy": "Li 80%, N 17%"}, {"frequency_cm-1": 451, "symmetry": "Ag", "relative_intensity": null, "raman_active": true, "kinetic_energy": "N 82%", "motion": "bends ReN₄ groups"}, {"frequency_cm-1": 455, "symmetry": "Au (∥ b)", "relative_intensity": 17, "raman_active": false, "kinetic_energy": "Li 97%"}, {"frequency_cm-1": 461, "symmetry": "Ag", "relative_intensity": null, "raman_active": true, "kinetic_energy": "N 54%, Li 44%"}, {"frequency_cm-1": 470, "symmetry": "Bg", "relative_intensity": null, "raman_active": true, "kinetic_energy": "Li 86%"}, {"frequency_cm-1": 484, "symmetry": "Bu (⊥ b)", "relative_intensity": 10, "raman_active": false, "kinetic_energy": "N 82%, Li 17%", "motion": "bends ReN₄ groups"}, {"frequency_cm-1": 758, "symmetry": "Bu (⊥ b)", "relative_intensity": 100, "raman_active": false, "kinetic_energy": "N 90%", "motion": "stretches Re–N antisymmetrically"}, {"frequency_cm-1": 770, "symmetry": "Ag", "relative_intensity": null, "raman_active": true, "kinetic_energy": "N 89%", "motion": "stretches Re–N antisymmetrically"}, {"frequency_cm-1": 818, "symmetry": "Ag", "relative_intensity": null, "raman_active": true, "kinetic_energy": "N 91%", "motion": "stretches Re–N antisymmetrically"}, {"frequency_cm-1": 828, "symmetry": "Au (∥ b)", "relative_intensity": 95, "raman_active": false, "kinetic_energy": "N 92%", "motion": "stretches Re–N antisymmetrically"}, {"frequency_cm-1": 833, "symmetry": "Bu (⊥ b)", "relative_intensity": 75, "raman_active": false, "kinetic_energy": "N 92%", "motion": "stretches Re–N antisymmetrically"}, {"frequency_cm-1": 833, "symmetry": "Bg", "relative_intensity": null, "raman_active": true, "kinetic_energy": "N 91%", "motion": "stretches Re–N antisymmetrically"}, {"frequency_cm-1": 971, "symmetry": "Ag", "relative_intensity": null, "raman_active": true, "kinetic_energy": "N 99%", "motion": "stretches Re–N symmetrically"}, {"frequency_cm-1": 972, "symmetry": "Bu (⊥ b)", "relative_intensity": 7, "raman_active": false, "kinetic_energy": "N 99%", "motion": "stretches Re–N symmetrically"}]}, "structure": {"cell": {"a": 6.167, "b": 5.852, "c": 6.888, "beta": 106.51}, "sites": [["Li", "2e", 0.1904, 0.25, 0.3106], ["Sr", "2e", 0.7175, 0.25, 0.4311], ["Sr", "2e", 0.7614, 0.25, 0.9432], ["Re", "2e", 0.2168, 0.25, 0.798], ["N", "2e", 0.3817, 0.25, 0.0625], ["N", "2e", 0.3994, 0.25, 0.6283], ["N", "4f", 0.0302, 0.0054, 0.7482]], "relaxed_in": "r²SCAN", "starting_structure": "a calculated one from the Materials Project"}, "ground_state": {"method": "r²SCAN", "program": "dft", "energy_above_hull_meV_per_atom": 0, "magnetic_order": "none"}, "notes_on_the_results": {"notes": ["The second strongest line, at 828 cm⁻¹, is 95% as strong as the strongest, so a small error could make them change places.", "The Born charges, as means over directions and each element's atoms, are 1.32 for Li, 2.41 for Sr, 2.78 for Re and −2.23 for N. A line's dipole needn't follow from the mean Born charges, since their principal values run from 1.66 to 3.09 for Sr and from −4.06 to −1.31 for N."]}, "run_times": {"this_property": ["r²SCAN DFPT Γ-point phonons, permittivity and Born charges with their ground state (16 atoms, 60 k-points, further k-points of its own for the field's response): 38 s on 16 vCPUs (AMD EPYC)."]}}